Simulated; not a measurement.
{"formula": "BiSb3", "space_group": "R-3m", "property": "Mössbauer parameters", "of": {"nucleus": "121Sb"}, "method": {"name": "r²SCAN+rVV10", "program": "dft", "known_error": "In our tests its isomer shifts missed 16 measured ones by 0.5 mm/s on average, and its quadrupole couplings missed 83 measured ones of various elements, three of them Sb's, by 10% in the median."}, "notes": ["The parameters are for atoms at rest. Velocities are for the γ ray of 37.13 keV. The coupling is eQVzz, for the ground level's tabulated quadrupole moment Q of −543 mb (Stone, IAEA, INDC(NDS)-0833, 2021).", "The isomer shift is against InSb, from the density at the nucleus by a straight line that is fitted to the measured shifts of 16 sites. In our tests that line put InSb itself at +0.47 mm/s, and not at zero. How well it ranks similar crystals hasn't been tested.", "Spin–orbit coupling is left out, which can move the gradients at and beside Bi and Sb. In our tests it moved some heavy elements' by next to nothing, and Bi's in Bi₂Se₃ by over half."], "values": {"sites": {"Sb": {"isomer_shift_mm_per_s": -2.46, "quadrupole_coupling_mm_per_s": 3.33, "Vzz_1e21_V_per_m2": -7.6, "asymmetry": 0.6, "Vzz_axis": "at 71° to its shortest bond (to Sb)"}}}, "structure": {"cell": {"a": 8.758, "c": 11.638}, "sites": [["Bi", "6c", 0, 0, 0.2353], ["Sb", "18h", 0.1639, 0.8361, 0.5648]], "relaxed_in": "r²SCAN+rVV10", "starting_structure": "a guess, made by putting other elements into another crystal's structure, and relaxing or resizing it with learned potentials"}, "ground_state": {"method": "r²SCAN+rVV10", "program": "dft", "energy_above_hull_meV_per_atom": 7, "magnetic_order": "none"}, "notes_on_the_results": {"notes": ["By Löwdin's projections, Sb's valence shell holds 1.78 s and 3.22 p electrons, of which the p orbital along the axis of Vzz holds 1.14 electrons, and the two across it 1.04 each on average. These counts move charge from anions to cations, so they compare only between sites with like neighbours, and to about 0.03 electron. In our tests an imbalance of under 0.2 electron followed the gradient poorly. In a few test crystals an s electron was worth about −19 mm/s of shift, and a p electron +1.", "The remaining notes are on the crystal's structure and ground state.", "Spin–orbit coupling takes the ground state's density of states at the Fermi level from 0.08 to 0.10 per eV per atom."]}, "run_times": {"this_property": ["r²SCAN+rVV10 single point with electric field gradients, 2 runs (8 atoms): 11 s (864 k-points) and 13 s (1,600 k-points) on 16 vCPUs (AMD EPYC).", "r²SCAN+rVV10 single point (8 atoms, 500 k-points): 10 s on 16 vCPUs (AMD EPYC).", "Together these used 9.1 vCPU-minutes."]}}